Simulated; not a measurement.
{"fragment": "PtF6", "formula": "PtF6", "covered_by": "Pt*, 28 in the cell, or 17.7 a nm²", "face": "PtSi(011)", "about": "Part of a network of reactions for the thermal atomic layer deposition of PtSi on itself. The slab was cut from the crystal at rev-vdW-DF2's lattice (a = 5.657, b = 3.626, c = 5.967 Å), and is 8.2 Å thick, with its lowest 50% of atoms held and Si outermost. In rev-vdW-DF2 it had the lowest surface energy of 37 endings of 9 low-index faces that aren't polar, each in its smallest cell, at chemical potentials midway between those of the film's equilibria with its two neighbouring solids. In rev-vdW-DF2's tests of this slab with Cl, CO and an adatom, a finer k-mesh than the energies' moved an energy of adsorption by up to 0.02 eV (1.4%), and more held layers by 0.11 eV (9.7%), where the percentages are of those energies' mean size.", "method": "Plane-wave PAW DFT in our DFT code. rev-vdW-DF2 made the structures and vibrations, from starts that learned potentials proposed, and r²SCAN+rVV10, optB88-vdW and RPBE are single points on those structures. optB88-vdW is close kin to rev-vdW-DF2, so their agreement shows little. RPBE has no dispersion, so it binds large fragments too weakly, to the slab and to each other. A star marks what is adsorbed. Energies are electronic, with no zero-point energy unless they say so. PET-MAD ran with D3 dispersion. The slab is Pt48Si48, with its lowest 48 atoms held, in a cell of 1.58 nm² by 27.5 Å, with a dipole correction. Its k-mesh is 2×2 shifted for structures and 2×2 shifted for energies, which are extrapolated from a Gaussian smearing of 0.2 eV. Each energy had a search for lower electronic states. rev-vdW-DF2's also tested for a magnet, and the other methods have spin only where it found one. In a bond or a structure the slab's atoms are marked (s) and the layer's (l), and z is from the slab's highest atom under the layer alone. Atoms count as bonded within 1.22 times the sum of their covalent radii plus 0.1 Å, and hollows of different stacking aren't told apart. Wavenumbers are with the slab held still, so by the reduced mass the stretch of a bond to one of its atoms is too low, by up to about half where that atom is much the lighter. The layer is held still too, so the stretch of a heavy atom's bond to one of its light atoms can be several times too low. The layer serves as the surface. Its atoms stay near their places in the lowest arrangement found in which all touch the slab, and none of the slab's moves by over about 1.8 Å. Each energy is taken against that layer alone. Whatever the equation names is added to the whole layer. Whether such a layer would form, or last at a process's temperature, isn't tested here.", "the_layer_alone_in_rev-vdW-DF2": {"copies_by_their_bonds": {"Pt to 1 Si": 14, "Pt to 1 Pt and 2 Si": 4, "Pt to 2 Pt and 1 Si": 4, "Pt to 1 Pt and 1 Si": 4, "Pt to 3 Pt and 2 Si": 2}, "contacts_of_bonding_length_between_copies": {"Pt–Pt": 84}, "it_rebuilds_the_face": "It moves atoms of the slab by up to about 1.1 Å."}, "known_errors": ["Against 9 binding energies of H, O and small molecules on Ru, Rh and Ir, derived from measurements, the mean absolute error was 0.33 eV (29% of the mean size) in rev-vdW-DF2, 0.49 (43%) in r²SCAN+rVV10, 0.33 (29%) in optB88-vdW and 0.29 (25%) in RPBE. In rev-vdW-DF2, all of them were too strong. RPBE's error is mostly that of NH₃ and two alkanes, which it binds too weakly or not at all. In rev-vdW-DF2, 7 differences between them of over 0.2 eV (0.61 on average) were 25% off, and 100% had the right sign. So rev-vdW-DF2 missed our pass mark (0.2 eV and 25%, with differences under 50% off and 85% right in sign). Trends between faces are barely tested. No measured case had a halogen, a precursor or a large ligand, or was on Mo or a compound.", "In all 26 whole reactions that were checked against tabulated enthalpies (of metal halides, carbonyls and RuO₄), all four methods put the way from the gaseous precursor to the film too far uphill, by a mean 1.6 to 1.9 eV a molecule (47% to 57% of the mean size). Their spread doesn't show this error, and how it's shared among the steps is unknown.", "That check is of clean faces. Among spectators only two values were checked, water's binding among O on Ru and CO's barrier to burning among O on Rh (with 0.44 of a layer, against the measured 0.5), and the mean absolute error was 0.18 eV (20% of the mean size) in rev-vdW-DF2, 0.33 (37%) in r²SCAN+rVV10, 0.18 (21%) in optB88-vdW and 0.27 (30%) in RPBE. These are too few for a pass.", "A lower arrangement may exist. A fragment that is no step's reactant has seldom had such a start.", "Of 161 random states and tops on covered faces, a search twice as long from another seed found one lower by over 0.1 eV for 29 (18%), by 1.12 eV at most, and only a higher one for 25. It found one for 1 of the 2 that had none.", "In 14 random cases with no spin in the narrower cells, VASP's r²SCAN+rVV10 gave the saddles' heights over their two ends within 0.008 eV of this program's on average (1.0% of their mean size), and 0.04 eV at worst."], "search": "The learned potential PET-MAD relaxed 112 starts, and then 96 changes to the lowest. The starts brought the free molecule down onto the layer, so a lower form may lie behind a barrier. Another learned potential relaxed the lowest again, with more starts. DFT relaxed 5 of the proposed structures.", "reaction": "PtF6(g) → PtF6*", "its_energy_eV": {"covered": {"rev-vdW-DF2": -3.71, "r²SCAN+rVV10": -4.44, "optB88-vdW": -4.04, "RPBE": -2.7, "range": "1.74 eV, 47% of their mean size (0.73 eV without RPBE)", "signs": "agree"}, "clean": {"rev-vdW-DF2": -6.41, "r²SCAN+rVV10": -7.24, "optB88-vdW": -6.62, "RPBE": -5.53}}, "rise_from_the_clean_face_eV": {"rev-vdW-DF2": 2.7, "r²SCAN+rVV10": 2.8, "optB88-vdW": 2.58, "RPBE": 2.83, "range": "0.25 eV, 9% of their mean size (0.22 eV without RPBE)", "signs": "agree"}, "in_rev-vdW-DF2": {"bonded": "F to 1 Pt (×3)", "bonded_on_the_clean_face": "F to 1 Si (×2)", "bonds_to_the_slab_Å": {"F2–Pt(l)": [2.29], "F4–Pt(l)": [2.27], "F6–Pt(l)": [2.18]}, "own_bonds_Å": {"Pt1–F2": 2.03, "Pt1–F3": 1.9, "Pt1–F4": 2.0, "Pt1–F5": 1.91, "Pt1–F6": 2.02, "Pt1–F7": 1.91}, "bader_charge_e": -1.33, "bader_charges_e": {"Pt1": 1.94, "F2": -0.59, "F3": -0.49, "F4": -0.59, "F5": -0.51, "F6": -0.56, "F7": -0.52}, "work_function_eV": {"the_layer_alone": 5.58, "with_it": 7.2}, "wavenumbers_cm-1": "28 35 55 68 86 105 173 178 200 213 215 240 269 286 305 426 444 466 592 605 618", "structure_Å": "Pt1 0.00 0.00 4.51; F2 -0.73 -1.08 2.95; F3 0.68 0.99 5.97; F4 0.62 1.52 3.36; F5 -0.56 -1.46 5.60; F6 1.80 -0.88 4.25; F7 -1.71 0.85 4.63; Pt(l) 0.50 -2.76 2.02; Pt(l) 2.18 1.40 1.71; Pt(l) 2.67 -1.20 2.28"}, "doubts": ["Some of these results are doubtful; see the notes after them."], "notes_on_the_results": {"doubts": ["In rev-vdW-DF2 1 of 4 starts of PtF6* on the clean face didn't stay as they were. The lowest of those became Pt* + 6 F*, 9.68 eV below the given state, which may be short-lived.", "On PET-MAD 42 of 112 starts of PtF6* on the clean face broke up, so it may split as it lands. Its state is only the lowest that stayed whole."]}, "run_times": ["a search for a fragment's layers with the learned potential PET-MAD (128 atoms): 9,086 s on 16 vCPUs (AMD EPYC).", "anneals by molecular dynamics, and relaxations with a learned potential, and not DFT (124 atoms): 121 s on one shared H100.", "relaxations with a learned potential, and not DFT, 2 runs (124 to 131 atoms): 1 to 12 s each on one shared H100.", "rev-vdW-DF2 relaxation of a slab in our DFT code, 9 runs (124 to 131 atoms): 258 to 849 s each on 16 vCPUs (AMD EPYC, Intel Xeon).", "rev-vdW-DF2 single point on a slab in our DFT code, with a search for lower electronic states, 4 runs (124 to 131 atoms): 82 to 1,051 s each on 16 vCPUs (AMD EPYC, Intel Xeon).", "a search for a fragment's poses with the learned potential PET-MAD (131 atoms): 1,723 s on 16 vCPUs (Intel Xeon).", "r²SCAN+rVV10 single point on a slab in our DFT code, with a search for lower electronic states, 2 runs (124 to 131 atoms): 592 to 641 s each on 16 vCPUs (Intel Xeon).", "optB88-vdW single point on a slab in our DFT code, with a search for lower electronic states, 2 runs (124 to 131 atoms): 112 to 150 s each on 16 vCPUs (AMD EPYC, Intel Xeon).", "RPBE single point on a slab in our DFT code, with a search for lower electronic states, 2 runs (124 to 131 atoms): 62 to 66 s each on 16 vCPUs (AMD EPYC, Intel Xeon).", "rev-vdW-DF2 force constants of an adsorbate by finite differences in our DFT code, 2 runs (131 atoms): 875 to 1,469 s each on 16 vCPUs (Intel Xeon)."]}